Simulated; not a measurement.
{"series": "In in place of Zn at the dislocations of ZnTe", "what_changes": "the dislocation", "about": "These values are gathered from the members' own records, and the series may have further members that aren't given here. A pair of members is compared in the methods that have both. The methods disagree on it if two put it in opposite orders, each by more than any stated margin, and it's otherwise too close to tell if one is within that margin. Signs are counted likewise. A percentage is null where the mean size is within the margin. Agreement between methods doesn't show that they're right.", "quantities": [{"quantity": "the binding energy at the best place found, with the Fermi level at mid-gap unless a note says otherwise, in eV (positive for attraction)", "methods_and_checks": ["Plane-wave PAW DFT, on periodic arrays of dislocations 1 to 4 nm apart. r²SCAN relaxed the structures, and the other methods are single points. This kind of calculation missed its small check against measurements. In Si, r²SCAN binds neutral O 44% and neutral B 90% more strongly than measured, and neutral Au 53% more weakly, though measurements average over sites. A weaker check of sites, mostly against images of nitride alloys, passed with 9 of 10: in eight cases in GaN, AlN and diamond (four from one experiment) r²SCAN puts the solute on the observed side of the core, as its size alone would, and in GaN it picks the dislocation that gathers more Al, but not the one that gathers more Mg. Binding energies in other hosts, and the charge levels, are unchecked."], "members": [{"member": "30° Shockley partial (Te core)", "note": "Its charge is +1 at the core and +1 in the perfect crystal. Its record lists doubts."}, {"member": "30° Shockley partial (Zn core)", "note": "Its charge is −1 at the core and +1 in the perfect crystal. Its record lists doubts.", "dielectric-dependent r²SCAN hybrid": 0.8}, {"member": "perfect screw dislocation (glide set)", "note": "Its charge is +1 at the core and +1 in the perfect crystal.", "r²SCAN": 0.28, "HSE06": 0.27, "dielectric-dependent r²SCAN hybrid": 0.28}]}]}